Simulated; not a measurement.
{"formula": "Y6IrTe2", "space_group": "P-62m", "property": "Mössbauer parameters", "of": {"nucleus": "193Ir"}, "method": {"name": "r²SCAN+rVV10", "program": "dft", "known_error": "These runs use the DFT code's usual PAW data, as the ground state did."}, "notes": ["The hyperfine field rests on the calculated magnetic order, leaves out its orbital and dipolar parts, which can be as large, and isn't given as a value. It has hardly been tested at this nucleus, and may be several times off.", "Spin–orbit coupling is left out, which can move the gradients at and beside Ir and Te. In our tests it moved some heavy elements' by next to nothing, and Bi's in Bi₂Se₃ by over half.", "The gradients are those of the magnetic state, whose order, uneven filling of the orbitals or slight distortion can give a site a gradient or an asymmetry that the structure's symmetry forbids."], "caution": "The crystal's structure or ground state is in some doubt; see the notes after the results.", "structure": {"cell": {"a": 8.301, "c": 4.023}, "sites": [["Y", "3f", 0.3958, 0, 0], ["Y", "3g", 0.7594, 0, 0.5], ["Ir", "1a", 0, 0, 0], ["Te", "2d", "1/3", "2/3", 0.5]], "relaxed_in": "r²SCAN+rVV10", "starting_structure": "a calculated one from the Alexandria database"}, "values": {"sites": {"Ir": {"isomer_shift_mm_per_s": 2.36, "quadrupole_splitting_mm_per_s": 3.88, "Vzz_1e21_V_per_m2": 25.1, "asymmetry": 0, "Vzz_axis": "along c", "contact_hyperfine_field_T": null}}}, "ground_state": {"method": "r²SCAN+rVV10", "program": "dft", "energy_above_hull_meV_per_atom": 22, "magnetic_order": "ferromagnetic", "kind_of_order_is_decided_in_this_method": false}, "notes_on_the_results": {"notes": ["The parameters are for atoms at rest. Velocities are for the γ ray of 73 keV. The splitting has the sign of eQVzz, for the ground level's tabulated quadrupole moment Q of +751 mb (Stone, IAEA, INDC(NDS)-0833, 2021).", "At Ir the calculation gives a contact hyperfine field of −3.4 T, counted as positive along the crystal's net spin moment.", "By Löwdin's projections in the DFT code, Ir's d orbitals hold 8.09 electrons, and dxy + dx²−y² − (dxz + dyz)/2 − dz² is +0.03, with z along the axis of Vzz. These counts move charge from anions to cations, so they compare only between sites with like neighbours, and to about 0.03 electron. A positive imbalance makes Vzz more positive, but uneven p orbitals, which aren't counted, often outweigh it.", "The isomer shift is against Ir metal, from the density at the nucleus by a straight line that is fitted to the measured shifts of 7 sites. So few sites make the known error itself unsure, and five of them are complex ions, which we calculated in salts of our own choice.", "The remaining notes are on the crystal's structure and ground state.", "Another structure of this formula, one built by analogy with a form of Y₆RhTe₂, in space group Pnma, lies 19 meV per atom below the crystal.", "The magnetic order is undecided, since the lowest states are too close to rank with confidence. DFT often gives a metal weak moments that the real one lacks, so this one's may not be real."]}, "run_times": {"this_property": ["r²SCAN+rVV10 single point with electric field gradients (9 atoms, 2,000 k-points, spin-polarised): 2.5 min on 16 vCPUs (Intel Xeon).", "r²SCAN+rVV10 single point with electric field gradients on a coarser k-mesh as a check (9 atoms, 1,024 k-points, spin-polarised): 4.2 min on 4 vCPUs (Intel Xeon).", "r²SCAN+rVV10 single point (9 atoms, 432 k-points, spin-polarised): 63 s on 16 vCPUs (Intel Xeon).", "Together these used 75 vCPU-minutes."]}}